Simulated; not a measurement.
{"step": "MoO(N(CH3)2)* → MoO* + N(CH3)2*", "face": "Mo(321)", "about": "Part of a network of reactions for the thermal atomic layer deposition of Mo on itself. The slab was cut from the crystal at rev-vdW-DF2's lattice (a = 3.149 Å), and is 8.2 Å thick, with its lowest 45% of atoms held. It has narrow (110) terraces, between close-packed steps. In rev-vdW-DF2's tests of this slab with Cl, CO and an adatom, a finer k-mesh than the energies' moved an energy of adsorption by up to 0.02 eV (0.9%), a wider cell (where the site was the same) by 0.010 eV (0.5%), and more held layers by 0.007 eV (0.4%), where the percentages are of those energies' mean size.", "method": "Plane-wave PAW DFT in our DFT code. rev-vdW-DF2 made the structures and vibrations, from starts that learned potentials proposed, and r²SCAN+rVV10, optB88-vdW and RPBE are single points on those structures. optB88-vdW is close kin to rev-vdW-DF2, so their agreement shows little, and RPBE has no dispersion, so it binds large fragments too weakly. A star marks what is adsorbed. Each fragment is alone in its cell on a clean face, where a film that grows is crowded and rough. Energies are electronic, with no zero-point energy unless they say so. The slab is Mo66, with its lowest 30 atoms held, in a cell of 1.11 nm² by 25 Å, with a dipole correction. Its k-mesh is 2×2 shifted for structures and 3×3 for energies, which are extrapolated from a Gaussian smearing of 0.2 eV. Each energy had a search for lower electronic states. rev-vdW-DF2's also tested for a magnet, and the other methods have spin only where it found one. Wavenumbers are with the slab held still, so by the reduced mass the stretch of a bond to one of its atoms is too low, by up to about half where that atom is much the lighter. Reactants and products are each at their lowest found, and apart, from runs that aren't among those timed here. Atoms count as bonded within 1.22 times the sum of their covalent radii plus 0.1 Å, and hollows of different stacking aren't told apart.", "search": "The learned potential PET-MAD began 18 scans and 40 guesses with the bonds half made, and refined the lowest, which it also tried at 24 other places. Another learned potential climbed from 32 copies of the lowest tops. DFT tried 3 of the lowest paths, and a lower one may exist. Moves between sites and conformers are taken to be faster than the step. One calculator jumped between all these structures, which is the likely cause of any warning on its trajectory's energy.", "known_errors": ["Against 15 barriers of small molecules on Ru, Rh, Ir and NiAl, derived from measurements (three are those of functionals that match molecular beams, one of them RPBE), the mean absolute error was 0.41 eV (46% of the mean size) in rev-vdW-DF2, 0.50 (55%) in r²SCAN+rVV10, 0.35 (39%) in optB88-vdW and 0.16 (18%) in RPBE. On average rev-vdW-DF2 put the 7 from the gas 0.56 eV (77%) too low, the 5 splittings on the surface 0.29 eV (31%) too low and the 3 recombinations 0.28 eV (22%) too high. In rev-vdW-DF2, 29 differences between them of over 0.2 eV (0.87 on average) were 58% off, and 86% had the right sign. So rev-vdW-DF2 missed our pass mark (0.2 eV and 25%, with differences under 50% off and 85% right in sign). RPBE met it. Trends between faces are barely tested. No measured case had a halogen, a precursor or a large ligand, or was on Mo or a silicide.", "In all 26 whole reactions that were checked against tabulated enthalpies (of metal halides, carbonyls and RuO₄), all four methods put the way from the gaseous precursor to the film too far uphill, by a mean 1.6 to 1.9 eV a molecule (47% to 57% of the mean size). Their spread doesn't show this error, and how it's shared among the steps is unknown.", "A random 162 steps were searched again on PET-MAD alone, about three times as hard and from another seed. In rev-vdW-DF2 its top was over 0.1 eV lower (about 14% of a typical barrier) in 24, and that much higher in 11. Only 10 of the lower ones were converged saddles that lead to the products, and those were at most 0.5 eV lower.", "As a test of the program alone, VASP made r²SCAN+rVV10 single points on the same structures for 1099 steps of smaller fragments without spin. Its barriers differed from our DFT code's by a mean 0.004 eV (0.6% of their mean size), and by at most 0.03."], "outcome": "The top is a saddle that was converged on DFT's forces, with a negative curvature along its mode. DFT relaxations from its two sides gave the structures before and after it. Those could stop at 0.05 eV/Å, so either may be a shelf and no true minimum.", "top_above_the_reactants_eV": {"rev-vdW-DF2": 0.65, "r²SCAN+rVV10": 0.65, "optB88-vdW": 0.63, "RPBE": 0.6, "range": "0.05 eV, 8% of their mean size (0.02 eV without RPBE)"}, "reaction_energy_eV": {"rev-vdW-DF2": -0.47, "r²SCAN+rVV10": -0.54, "optB88-vdW": -0.5, "RPBE": -0.71, "range": "0.24 eV, 43% of their mean size (0.07 eV without RPBE)", "signs": "agree"}, "rates": {"about": "By transition-state theory, at kT/h over the highest in free energy of the top and the two sides, with no tunnelling, diffusion or count of equivalent paths. Where two fragments meet, a constant is per site, and is to be multiplied by both coverages. The adsorbate's atoms vibrate harmonically on a rigid slab, with imaginary modes and those under 50 cm⁻¹ raised to that, which understates the entropy of what is loosely bound.", "°C": [200, 300, 400], "forward": {"rev-vdW-DF2_zero_point_change_to_the_top_eV": -0.04, "rev-vdW-DF2_prefactor_over_the_top_at_300_°C_per_s": "8.5e+12", "log10_rate_constant_per_s": {"rev-vdW-DF2": [6.4, 7.5, 8.4], "r²SCAN+rVV10": [6.4, 7.6, 8.4], "optB88-vdW": [6.6, 7.7, 8.5], "RPBE": [6.9, 8.0, 8.7], "range": [0.5, 0.5, 0.3], "range_without_RPBE": [0.2, 0.2, 0.1]}}, "backward": {"rev-vdW-DF2_zero_point_change_to_the_top_eV": -0.05, "rev-vdW-DF2_prefactor_over_the_top_at_300_°C_per_s": "4.3e+12", "log10_rate_constant_per_s": {"rev-vdW-DF2": [1.1, 3.2, 4.6], "r²SCAN+rVV10": [0.5, 2.6, 4.1], "optB88-vdW": [1.1, 3.1, 4.6], "RPBE": [-0.9, 1.5, 3.2], "range": [2.0, 1.7, 1.4], "range_without_RPBE": [0.6, 0.6, 0.5]}}}, "in_rev-vdW-DF2": {"apart": {"MoO(N(CH3)2)*": "Mo to 6 Mo; N to 1 Mo; O to 2 Mo", "MoO*": "Mo to 6 Mo; O to 2 Mo", "N(CH3)2*": "N to 2 Mo"}, "along_the_path": {"before": {"eV_against_the_top_on_the_structures_mesh": -0.62, "parting_Mo1–N6_Å": 2.14, "bonded": "Mo to 6 Mo; N to 1 Mo; O to 2 Mo"}, "top": {"eV_against_the_top_on_the_structures_mesh": 0.0, "parting_Mo1–N6_Å": 2.75, "bonded": "Mo to 6 Mo; N to 2 Mo; O to 2 Mo"}, "after": {"eV_against_the_top_on_the_structures_mesh": -0.36, "parting_Mo1–N6_Å": 3.56, "bonded": "Mo to 6 Mo; N to 2 Mo; O to 2 Mo"}}, "at_the_top": {"bonds_to_the_slab_Å": {"Mo1–Mo(s)": [2.43, 2.58, 2.65, 2.94, 3.09, 3.1], "N6–Mo(s)": [2.21, 2.58], "O11–Mo(s)": [2.02, 2.06]}, "own_bonds_Å": {"C2–N6": 1.47, "N6–C7": 1.48, "Mo1–O11": 2.09}, "bader_charge_e": -1.24, "bader_charges_e": {"Mo1": 0.42, "C2": 0.3, "N6": -1.09, "C7": 0.3, "O11": -1.11}, "work_function_eV": {"clean": 4.45, "with_it": 4.02}, "d_band_centre_of_the_bonded_atoms_when_clean_eV": -0.19, "largest_move_of_a_slab_atom_Å": 0.16, "wavenumbers_cm-1": "216i 63 88 116 133 159 199 233 238 267 315 324 344 473 485 885 995 1058 1089 1094 1165 1342 1379 1396 1411 1425 1446 2753 2854 2857 2879 2906 2941", "structure_Å": "Mo1 0.00 0.00 0.72; C2 1.31 2.53 2.49; H3 1.55 3.51 2.95; H4 2.22 2.11 2.00; H5 1.09 1.83 3.32; N6 0.18 2.62 1.55; C7 -1.03 2.97 2.32; H8 -1.91 3.00 1.66; H9 -0.92 3.96 2.81; H10 -1.22 2.22 3.11; O11 -1.45 -1.32 1.43; Mo(s) -0.88 -0.09 -1.54; Mo(s) 1.14 -1.97 -1.39; Mo(s) 2.11 0.42 -0.71; Mo(s) 0.08 2.28 -0.64; Mo(s) -2.91 -0.86 0.11; Mo(s) -0.83 -2.75 0.09; Mo(s) 0.95 4.60 0.08"}}, "run_times": ["a search for a fragment's poses with the learned potential PET-MAD (77 atoms): 477 s on 16 vCPUs (AMD EPYC).", "a search for a step's saddles with the learned potential PET-MAD (77 atoms): 803 s on 16 vCPUs (Intel Xeon).", "rev-vdW-DF2 search for a saddle and its ends in our DFT code, with the learned potential PET-MAD choosing the steps (77 atoms): 801 s on 16 vCPUs (AMD EPYC).", "rev-vdW-DF2 relaxation of a slab in our DFT code (66 atoms): 29 s on 16 vCPUs (AMD EPYC).", "rev-vdW-DF2 single point on a slab in our DFT code, with a search for lower electronic states, 3 runs (66 to 77 atoms): 16 to 700 s each on 16 vCPUs (AMD EPYC, Intel Xeon).", "r²SCAN+rVV10 single point on a slab in our DFT code, with a search for lower electronic states, 2 runs (66 to 77 atoms): 117 to 244 s each on 16 vCPUs (AMD EPYC, Intel Xeon).", "optB88-vdW single point on a slab in our DFT code, with a search for lower electronic states, 2 runs (66 to 77 atoms): 36 to 163 s each on 16 vCPUs (AMD EPYC, Intel Xeon).", "RPBE single point on a slab in our DFT code, with a search for lower electronic states, 2 runs (66 to 77 atoms): 34 to 42 s each on 16 vCPUs (AMD EPYC).", "searches for saddles and their ends with a learned potential, and not DFT (77 atoms): 44 s on one shared H100.", "rev-vdW-DF2 force constants of an adsorbate by finite differences in our DFT code, 2 runs (77 atoms): 404 to 2,527 s each on 16 vCPUs (AMD EPYC, Intel Xeon)."]}